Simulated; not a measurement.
{"formula": "Hf3Zr2In", "space_group": "Cmmm", "property": "plasma frequency and Fermi velocity", "method": {"name": "r²SCAN", "program": "The DFT code and BoltzTraP2 26.3.1", "known_error": "In our tests on 28 metals, its plasma frequencies missed the measured ones by 13% in the median and were mostly too high, most of all in the magnets Fe and FeSn, at 1.7 and 2.6 times the measured."}, "notes": ["BoltzTraP2 interpolated the bands from 1708 irreducible k-points. The sums over the Fermi surface are at 300 K, without spin–orbit coupling. The plasma frequency is Drude's, unscreened. All electrons are taken to have one mean free path λ, which isn't calculated. Correlations that make electrons heavier are left out."], "structure": {"cell": {"a": 4.441, "b": 13.658, "c": 4.41}, "sites": [["Hf", "2a", 0, 0, 0], ["Hf", "4i", 0, 0.3333, 0], ["Zr", "4j", 0, 0.1663, 0.5], ["In", "2c", 0.5, 0, 0.5]], "relaxed_in": "r²SCAN", "starting_structure": "a calculated one from the Alexandria database"}, "values": {"plasma_frequency_eV": 3.2, "rms_fermi_velocity_1e5_m_per_s": 2.87, "resistivity_times_mean_free_path_1e-16_ohm_m2": 14.6, "lowest_plasma_frequency_eV": 2.91, "highest_plasma_frequency_eV": 3.34, "resistivity_times_mean_free_path_along_best_axis_1e-16_ohm_m2": 12.5, "resistivity_times_mean_free_path_along_worst_axis_1e-16_ohm_m2": 18.7}, "ground_state": {"method": "r²SCAN", "program": "dft", "energy_above_hull_meV_per_atom": 59, "magnetic_order": "none"}, "notes_on_the_results": {"notes": ["The plasma frequency is 3.34 eV along c, 3.31 along a and 2.91 along b, with a root mean square of 3.20. On their own k-mesh, these sums have 1.06 states per eV and atom at the Fermi level.", "The resistivity times λ is 12.5 × 10⁻¹⁶ Ω m² along c, 13.8 along a and 18.7 along b, with a harmonic mean of 14.6."]}, "run_times": {"this_property": ["r²SCAN single point with band energies (6 atoms, 336 k-points, bands at 116 k-points): 28 s on 4 vCPUs (Intel Xeon).", "r²SCAN single point with band energies, 6 runs (6 atoms, 336 k-points): from 9 s (bands at 320 k-points) to 23 s (bands at 1,708 k-points) on 16 vCPUs (AMD EPYC), summing to 78 s.", "BoltzTraP2, band interpolation and Boltzmann transport, 4 runs (6 atoms, 5 bands): from 3 s (116 irreducible k-points) to 16 s (1,708 irreducible k-points) on 4 vCPUs (AMD EPYC), summing to 26 s.", "Together these used 24 vCPU-minutes."]}}